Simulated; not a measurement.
{"formula": "BiCu3S3", "space_group": "P2_12_12_1", "property": "electric field gradients and quadrupole couplings", "method": {"name": "r²SCAN", "program": "dft", "known_error": "In our tests on 74 crystals, 83 quadrupole couplings of various elements lay typically 10% from the measured ones, and within 25% four times in five, though small ones can be far off."}, "notes": ["The gradients are for atoms at rest. Vzz is the tensor's principal value of largest size. A coupling is the size of eQVzz/h, for the isotope's tabulated quadrupole moment Q (Stone, IAEA, INDC(NDS)-0833, 2021, and for Bi arXiv:2503.19488). A site's number counts its element's sites in the structure's order. The gradients are calculated with harder PAW data than usual, which can change the gradients at elements other than Bi by about a tenth.", "Spin–orbit coupling is left out, which can move the gradients at and beside Bi. In our tests it moved some heavy elements' by next to nothing, and Bi's in Bi₂Se₃ by over half.", "The remaining notes are on the crystal's structure and ground state.", "r²SCAN puts Cu's and Ag's filled d levels too high, so such a compound's gap is typically 0.6 to 1.1 eV too narrow, and can close.", "With spin–orbit coupling a gap in r²SCAN is usually too narrow, so it needn't be nearer the real one than the gap without."], "caution": "Some of these results are doubtful; see the notes after them.", "values": {"sites": {"Bi": {"Vzz_1e21_V_per_m2": -34.6, "asymmetry": 0.03, "Vzz_axis": "at 62° to its shortest bond (to S)", "isotope": "209Bi", "quadrupole_coupling_size_MHz": 353, "highest_NQR_line_MHz": 58.8}, "Cu1": {"Vzz_1e21_V_per_m2": 7.92, "asymmetry": 0.23, "isotope": "63Cu", "quadrupole_coupling_size_MHz": 42.1, "highest_NQR_line_MHz": 21.2}, "Cu2": {"Vzz_1e21_V_per_m2": 8.64, "asymmetry": 0.07, "isotope": "63Cu", "quadrupole_coupling_size_MHz": 46.0, "highest_NQR_line_MHz": 23.0}, "Cu3": {"Vzz_1e21_V_per_m2": 7.85, "asymmetry": 0.14, "isotope": "63Cu", "quadrupole_coupling_size_MHz": 41.7, "highest_NQR_line_MHz": 20.9}, "S1": {"Vzz_1e21_V_per_m2": 5.4, "asymmetry": 0.23, "isotope": "33S", "quadrupole_coupling_size_MHz": 9.06, "highest_NQR_line_MHz": 4.57}, "S2": {"Vzz_1e21_V_per_m2": 8.35, "asymmetry": 0.53, "isotope": "33S", "quadrupole_coupling_size_MHz": 14.0, "highest_NQR_line_MHz": 7.33}, "S3": {"Vzz_1e21_V_per_m2": 7.03, "asymmetry": 0.96, "isotope": "33S", "quadrupole_coupling_size_MHz": 11.8, "highest_NQR_line_MHz": 6.75}}}, "structure": {"cell": {"a": 6.659, "b": 7.73, "c": 10.46}, "sites": [["Bi", "4a", 0.1232, 0.1961, 0.263], ["Cu", "4a", 0.0256, 0.5599, 0.5417], ["Cu", "4a", 0.0645, 0.1734, 0.5962], ["Cu", "4a", 0.1282, 0.3637, 0.9145], ["S", "4a", 0.0932, 0.8088, 0.4271], ["S", "4a", 0.1019, 0.8271, 0.0585], ["S", "4a", 0.118, 0.5514, 0.7491]], "relaxed_in": "r²SCAN", "starting_structure": "a measured one from the Crystallography Open Database"}, "ground_state": {"method": "r²SCAN", "program": "dft", "energy_above_hull_meV_per_atom": 12, "magnetic_order": "none"}, "notes_on_the_results": {"notes": ["Among the atoms of Bi, Vzz lies along 4 different directions.", "By Löwdin's projections, Bi's p orbital along the axis of Vzz holds 0.88 electrons, and the two across it 0.71 each on average. These counts move charge from anions to cations, so they compare only between sites with like neighbours, and to about 0.03 electron. In our tests an imbalance of under 0.2 electron followed the gradient poorly.", "Where the asymmetry is near 1, Vzz's sign and axis say little.", "The remaining notes are on the crystal's structure and ground state.", "The ground state's band edges weren't searched for again with spin–orbit coupling, so its gap with that may be too wide."]}, "run_times": {"this_property": ["r²SCAN single point with electric field gradients (28 atoms, 72 k-points, 800 eV cutoff): 68 s on 16 vCPUs (AMD EPYC).", "r²SCAN single point (28 atoms, 72 k-points): 32 s on 16 vCPUs (AMD EPYC).", "Together these used 27 vCPU-minutes."]}}